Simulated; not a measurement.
{"formula": "HfZr2Al", "space_group": "P4/mmm", "property": "electric field gradients and quadrupole couplings", "method": {"name": "r²SCAN", "program": "dft", "known_error": "In our tests on 74 crystals, 83 quadrupole couplings of various elements lay typically 10% from the measured ones, and within 25% four times in five, though small ones can be far off."}, "notes": ["The gradients are for atoms at rest. Vzz is the tensor's principal value of largest size. A coupling is the size of eQVzz/h, for the isotope's tabulated quadrupole moment Q (Stone, IAEA, INDC(NDS)-0833, 2021).", "Spin–orbit coupling is left out, which can move the gradients at and beside Hf. In our tests it moved some heavy elements' by next to nothing, and Bi's in Bi₂Se₃ by over half."], "caution": "Some of these results are doubtful; see the notes after them.", "values": {"sites": {"Hf": {"Vzz_1e21_V_per_m2": -1.79, "asymmetry": 0.0, "isotope": "177Hf", "quadrupole_coupling_size_MHz": 146, "highest_NQR_line_MHz": 31.3}, "Zr": {"Vzz_1e21_V_per_m2": 1.31, "asymmetry": 0.0, "isotope": "91Zr", "quadrupole_coupling_size_MHz": 5.56, "highest_NQR_line_MHz": 1.67}, "Al": {"Vzz_1e21_V_per_m2": -1.98, "asymmetry": 0.0, "Vzz_axis": "along c", "isotope": "27Al", "quadrupole_coupling_size_MHz": 7.03, "highest_NQR_line_MHz": 2.11}}}, "structure": {"cell": {"a": 3.151, "c": 8.562}, "sites": [["Hf", "1a", 0, 0, 0], ["Zr", "2h", 0.5, 0.5, 0.2649], ["Al", "1b", 0, 0, 0.5]], "relaxed_in": "r²SCAN", "starting_structure": "a calculated one from the Alexandria database"}, "ground_state": {"method": "r²SCAN", "program": "dft", "energy_above_hull_meV_per_atom": 96, "magnetic_order": "none"}, "notes_on_the_results": {"notes": ["By Löwdin's projections, Al's p orbital along the axis of Vzz holds 0.91 electrons, and the two across it 0.76 each on average. These counts move charge from anions to cations, so they compare only between sites with like neighbours, and to about 0.03 electron. In our tests an imbalance of under 0.2 electron followed the gradient poorly.", "At Hf and Zr, a coarser mesh of k-points may change the gradient by up to a quarter, or by 0.04 × 10²¹ V/m² where it is small.", "The remaining notes are on the crystal's structure and ground state.", "Another structure of this formula, one from Alexandria in space group P4/mmm too but with its atoms arranged differently, lies 73 meV per atom below the crystal."]}, "run_times": {"this_property": ["r²SCAN single point with electric field gradients (4 atoms, 11,250 k-points): 29 s on 16 vCPUs (Intel Xeon).", "r²SCAN single point with electric field gradients (4 atoms, 4,536 k-points): 28 s on 4 vCPUs (Intel Xeon).", "r²SCAN single point (4 atoms, 2,420 k-points): 28 s on 4 vCPUs (Intel Xeon).", "Together these used 11 vCPU-minutes."]}}